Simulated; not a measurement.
{"formula": "Ag2Au3Ga", "space_group": "C2/c", "property": "Bader charges", "method": {"name": "r²SCAN, with Bader's analysis of the density", "program": "our DFT code", "known_error": "In our tests on over 100 crystals, our DFT code's and VASP's mean charges of an element differed by 0.01 e in the median, and by about 0.3 e at most, in perchlorates, where our DFT code's match a calculation with all the electrons."}, "notes": ["Sites are numbered by element in the order of the structure's list, and are given only where an element's atoms differ by 0.05 e or more.", "A Bader charge is not an oxidation state: in a salt it's usually smaller, and in an alloy it also counts how the atoms share the space.", "Our own script averages the atoms' charges, and gives any maximum of the density on a bond between two like atoms of a non-metal or metalloid to those atoms.", "Electrons between the atoms, as in an electride, count as an atom's unless the density has a maximum there.", "The values leave out spin–orbit coupling."], "structure": {"cell": {"a": 7.269, "b": 8.043, "c": 7.283, "beta": 102.15}, "sites": [["Ag", "8f", 0.1284, 0.2383, 0.1296], ["Au", "4e", 0, 0.9107, 0.25], ["Au", "8f", 0.2252, 0.421, 0.4926], ["Ga", "4e", 0, 0.5931, 0.25]], "relaxed_in": "r²SCAN", "starting_structure": "a calculated one from the Alexandria database"}, "values": {"mean_charges_e": {"Ag": 0.2, "Au": -0.36, "Ga": 0.68}, "charges_of_unlike_sites_e": {"Au1": -0.31, "Au2": -0.38}, "mean_basin_volumes_Å3": {"Ag": 16.1, "Au": 19.7, "Ga": 12.7}}, "ground_state": {"method": "r²SCAN", "program": "our DFT code", "energy_above_hull_meV_per_atom": 22, "magnetic_order": "none"}, "run_times": {"this_property": ["Our DFT code, r²SCAN single point with Bader charges (12 atoms, 432 k-points): 22 s on 16 vCPUs (AMD EPYC)."]}}